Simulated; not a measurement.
{"formula": "Y6InP2S3", "space_group": "C2/m", "property": "electric field gradients and quadrupole couplings", "method": {"name": "r²SCAN", "program": "dft", "known_error": "In our tests on 74 crystals, 83 quadrupole couplings of various elements lay typically 10% from the measured ones, and within 25% four times in five, though small ones can be far off."}, "notes": ["The gradients are for atoms at rest. Vzz is the tensor's principal value of largest size. A coupling is the size of eQVzz/h, for the isotope's tabulated quadrupole moment Q (Stone, IAEA, INDC(NDS)-0833, 2021). A site's number counts its element's sites in the structure's order.", "Spin–orbit coupling is left out, which can move the gradients at and beside In. In our tests it moved some heavy elements' by next to nothing, and Bi's in Bi₂Se₃ by over half."], "values": {"sites": {"Y1": {"Vzz_1e21_V_per_m2": 0.88, "asymmetry": 0.31}, "Y2": {"Vzz_1e21_V_per_m2": -3.76, "asymmetry": 0.15}, "Y3": {"Vzz_1e21_V_per_m2": 4.04, "asymmetry": 0.12}, "In": {"Vzz_1e21_V_per_m2": 15.0, "asymmetry": 0.38, "Vzz_axis": "along b", "isotope": "115In", "quadrupole_coupling_size_MHz": 280, "highest_NQR_line_MHz": 46.2}, "P": {"Vzz_1e21_V_per_m2": 0.89, "asymmetry": 0.32}, "S1": {"Vzz_1e21_V_per_m2": -2.49, "asymmetry": 0.5, "isotope": "33S", "quadrupole_coupling_size_MHz": 4.17, "highest_NQR_line_MHz": 2.17}, "S2": {"Vzz_1e21_V_per_m2": -1.36, "asymmetry": 0.74, "isotope": "33S", "quadrupole_coupling_size_MHz": 2.27, "highest_NQR_line_MHz": 1.24}}}, "structure": {"cell": {"a": 17.638, "b": 3.969, "c": 8.177, "beta": 103.17}, "sites": [["Y", "4i", 0.1702, 0, 0.5778], ["Y", "4i", 0.1711, 0, 0.0936], ["Y", "4i", 0.4982, 0, 0.7318], ["In", "2a", 0, 0, 0], ["P", "4i", 0.332, 0, 0.6634], ["S", "2c", 0, 0, 0.5], ["S", "4i", 0.3318, 0, 0.1692]], "relaxed_in": "r²SCAN", "starting_structure": "a calculated one from the Alexandria database"}, "ground_state": {"method": "r²SCAN", "program": "dft", "energy_above_hull_meV_per_atom": 81, "magnetic_order": "none"}, "notes_on_the_results": {"notes": ["By Löwdin's projections, In's p orbital along the axis of Vzz holds 0.75 electrons, and the two across it 0.93 each on average. These counts move charge from anions to cations, so they compare only between sites with like neighbours, and to about 0.03 electron. In our tests an imbalance of under 0.2 electron followed the gradient poorly.", "At Y1, Y2, Y3, P, S1 and S2, a coarser mesh of k-points may change the gradient by up to a quarter, or by 0.04 × 10²¹ V/m² where it is small."]}, "run_times": {"this_property": ["r²SCAN single point with electric field gradients, 2 runs (12 atoms): 13 s (405 k-points) and 16 s (756 k-points) on 16 vCPUs (AMD EPYC).", "r²SCAN single point (12 atoms, 405 k-points): 14 s on 16 vCPUs (AMD EPYC).", "Together these used 11 vCPU-minutes."]}}